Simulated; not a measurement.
{"formula": "BaTi(BO3)2", "space_group": "R-3", "property": "point defect", "of": {"defect": "Si on B's site"}, "method": {"name": "r²SCAN supercell at one k-point, searched from several starting structures in PBEsol, corrected for its size, and set against HSE06's band edges", "program": "VASP 6.6.1, with our DFT code for the band edges and the permittivity, and pydefect 0.10.1 for the correction"}, "notes": ["Charges from +1 to −1 were calculated, in a supercell of 80 atoms whose images lie 10.1 Å apart. There, at one mean-value k-point, away from Γ, VASP relaxed eleven defect structures with PBEsol, and then, with r²SCAN, the best at each charge that the defect held. A relaxation stops, often at its first step in the second functional, once it is predicted to gain under 4 meV more in the first or 8 meV in the second, and that gain is counted. One that runs out of steps may have up to 50 meV left. The size correction (after Kumagai and Oba) uses a static permittivity of 15.0 to 17.6 by axis.", "Only the nearest neighbours are listed, so longer bonds may be left out. In such a compound of Ti, HSE06's gap may be too wide as well as too narrow, and the levels' depths err with it. The edges' error also passes into the formation energies of charged states, and of those with a shallow or localised carrier.", "The remaining notes are on the crystal's structure and ground state.", "The gap in r²SCAN is typically 20 to 30% too narrow, by our tests."], "caution": "Some of these results are doubtful; see the notes after them.", "structure": {"cell": {"a": 5.039, "c": 16.418}, "sites": [["Ba", "3a", 0, 0, 0], ["Ti", "3b", 0, 0, 0.5], ["B", "6c", 0, 0, 0.2339], ["O", "18f", 0.0239, 0.4671, 0.9035]], "relaxed_in": "r²SCAN", "starting_structure": "a measured one from the Crystallography Open Database"}, "values": {"host_band_gap_eV": 4.24, "stable_charges": [1, 0], "further_charges_may_be_stable": true, "transition_levels": [{"charges": "+1/0", "above_valence_band_eV": 3.25, "below_conduction_band_eV": 0.99, "kind": "electron localised at the defect"}], "formation_energy_with_fermi_level_at_valence_band_top_eV": {"+1": -2.03, "0": 1.22, "-1": 6.29}, "formation_energy_with_fermi_level_in_mid_gap_eV": 0.09, "growth_for_these_energies": {"favours_the_defect": "most", "chemical_potentials_from_elements_at_0_K_eV": {"Si": -1.37, "B": -0.65}, "in_equilibrium_with": ["solid TiB₂ from the Materials Project", "solid Ba₃Ti₂₀O₄₀ from the Materials Project", "solid Ba₂Ti₆O₁₃ from the Materials Project", "solid Ba₃Si₂B₆O₁₆ from the Materials Project"]}, "unpaired_electrons": {"+1": 0, "0": 1}, "capture_of_a_carrier": {"charge_before": 0, "captures": "hole", "zero_phonon_line_eV": 3.25, "relaxation_energy_eV": 0.96, "mean_phonon_energy_meV": 99, "huang_rhys_factor": 9.7, "classical_barrier_to_nonradiative_capture_eV": 1.37, "emission_peak_if_radiative_eV": 2.29, "emission_width_at_300_K_eV": 0.74}}, "ground_state": {"method": "r²SCAN", "program": "our DFT code", "energy_above_hull_meV_per_atom": 0, "magnetic_order": "none"}, "notes_on_the_results": {"notes": ["The perfect crystal gains by a distortion that a defect or a carrier set off in another calculation, so it is probably unstable at 0 K, and these numbers are for the undistorted form.", "Aligned by the mean electrostatic potential, HSE06's valence-band top lies 0.79 eV below r²SCAN's, and its conduction-band bottom 0.56 eV above r²SCAN's, whose gap is 2.89 eV with the supercell's settings. Unless it is said below, a deep level stays put while those edges move, so its depth changes by that edge's shift.", "At the level (+1/0) the electron is localised on a single Ti (one with 6 O neighbours). Its energy is taken from the orbital that it fills, in the distorted cell with that orbital empty, since r²SCAN would spread it out, and moves with the conduction-band bottom from r²SCAN to HSE06. It isn't known whether the defect can turn negative, since no starting structure put a second electron into the first one's distortion.", "At a charge of +1, it has 4 O at 1.60 to 1.74 Å, where B had 3 O at 1.37 Å, and lies 0.7 Å off the site, and one O atom has moved 0.9 Å towards the defect's site. At a charge of 0 the defect has the localised electron. 88% of its orbital is on one Ti. The Ti's 6 bonds to O, of 1.84 to 2.26 Å, change by between −0.01 and +0.11 Å.", "At a charge of 0 the defect can capture a hole from the valence-band top, which frees 3.25 eV. The atoms then move, by 2.4 amu^½ Å in mass-weighted distance, and give 0.96 eV to phonons, so the emission peaks at 2.29 eV. Of that relaxation, 0.38 eV is the correction for the cell's size, mostly for the ions' polarisation beyond it. The motion and its forces are only those within the cell. By the forces that set off that motion, the phonons' mean energy is 99 meV, and so the Huang–Rhys factor is 9.7. That makes the band 0.73 eV wide at half its height in the cold, and 0.74 eV at 300 K. The two states' parabolas cross 1.4 eV up, which is the classical barrier to capture without light. Any error in HSE06's gap passes into these energies. Stiff modes rule the phonons' mean energy, so the Huang–Rhys factor is a lower bound. The hole is taken from its band's edge, though by this method it first traps itself in this crystal, by 0.59 eV, which would lower the zero-phonon line by as much. In our tests in GaN, this method's emission peaks were 0.15 to 0.9 eV too low.", "By this method an electron also traps itself in the perfect crystal, by 0.65 eV, so no more than the rest of its depth binds it to the defect.", "O₂ is taken as no richer than at 1000 K and 1 bar, and all else is at 0 K. With the Fermi level less than 2.03 eV above the valence-band top its energy is below zero, so it would form until it had pushed the Fermi level back. The supercell's shape and volume were held, and the strain around this Si reaches its images, so the formation energies may be too high or too low."], "on_the_method": {"known_error": "Twenty donors' levels were 0.15 eV from measured ones on average, but the seven deeper than 0.1 eV were 0.4 off and the worst 1.4; formation energies were 0.5 eV off for Schottky and Frenkel pairs, nearly all in halides, and a like calculation of neutral oxygen vacancies was 0.8 eV off."}}, "run_times": {"this_property": ["Our DFT code, r²SCAN single point (10 atoms, 81 k-points): 4 s on 4 vCPUs (Intel Xeon 6975P-C).", "Our DFT code, HSE06 single point with band energies (10 atoms, 81 k-points, bands at 1 k-point): 4.9 min on 16 vCPUs (AMD EPYC).", "Our DFT code, r²SCAN single point with band energies (10 atoms, 196 k-points, bands at 4 k-points): 7 s on 4 vCPUs (AMD EPYC).", "Our DFT code, r²SCAN DFPT Γ-point phonons, permittivity and Born charges with their ground state (10 atoms, 162 k-points, further k-points of its own for the field's response): 4 s on one H100 GPU.", "pydefect, finite-size charge corrections, 18 runs: 2 to 3 s each on 4 vCPUs (AMD EPYC), summing to 41 s.", "Its runs, timed or not, include those on the perfect crystal, and any on an element, but not those behind its hull of competing phases."]}}